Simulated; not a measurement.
{"formula": "CaTa4O11", "space_group": "P6_322", "property": "relaxed structure and ground state", "method": {"name": "BLYP", "program": "dft", "in_general": "The crystal is relaxed with density functional theory in a plane-wave PAW code, using BLYP, a GGA functional, with spin. DFT starts from a learned potential's guess (PET-MAD or PET-OMat) where that lies near the starting structure, and from the starting structure too where the guess goes far. A few collinear magnetic orders are tried wherever a moment survives, and the relaxation keeps the starting symmetry unless such an order lowers it. All this is at 0 K, for perfectly ordered crystals, without zero-point energy, spin–orbit coupling, a Hubbard U or long-range dispersion forces."}, "structure": {"cell": {"a": 6.338, "c": 12.434}, "sites": [["Ca", "2c", "1/3", "2/3", 0.25], ["Ta", "2d", "1/3", "2/3", 0.75], ["Ta", "6g", 0.6453, 0, 0], ["O", "4f", "1/3", "2/3", 0.0328], ["O", "6g", 0.2418, 0, 0], ["O", "12i", 0.0554, 0.4344, 0.6556]], "relaxed_in": "BLYP", "starting_structure": "a measured one from the Crystallography Open Database", "before_relaxation": {"space_group": "P6_322", "cell": {"a": 6.217, "c": 12.271}, "sites": [["Ca", "2c", "1/3", "2/3", 0.25], ["Ta", "2d", "1/3", "2/3", 0.75], ["Ta", "6g", 0.6411, 0, 0], ["O", "4f", "1/3", "2/3", 0.038], ["O", "6g", 0.25, 0, 0], ["O", "12i", 0.059, 0.43, 0.656]]}}, "values": {"volume_Å3_per_atom": 13.52, "density_g_per_cm3": 7.22, "formation_energy_eV_per_atom": -3.109, "band_gap_eV": 3.51, "least_direct_gap_eV": 3.58, "magnetic_order": "none"}, "measured": ["Measured at an unlisted temperature: a = 6.217 Å and c = 12.271 Å (Isobe et al., Acta Crystallographica B 31, 908, 1975; COD 2106525). The relaxed volume is 5.3% larger. In the measured cell, the relaxed fractional coordinates put every atom within 0.07 Å of its measured place."], "notes_on_the_results": {"notes": ["Relaxed CaTa₄O₁₁: space group P6_322, 32 atoms in the primitive cell, 13.52 Å³ per atom, 7.22 g/cm³", "Neighbours: Ca has 8 O (6 at 2.51 and 2 at 2.70 Å). Ta1 has 6 O at 2.01 Å [TaO₆ octahedron, angles 81 to 101°]. Ta2 has 7 O (4 at 1.99, 2 at 2.09 and 1 at 2.56 Å) [distorted TaO₇ pentagonal bipyramid]. O1 has 3 Ta at 2.09 Å and 1 Ca at 2.70 Å. O2 has 3 Ta (2 at 1.99 and 1 at 2.56 Å, the nearest two 156° apart). O3 has 2 Ta at 1.99 and 2.01 Å (137° apart) and 1 Ca at 2.51 Å. The shortest Ta–Ta distance is 3.55 Å and Ca–Ta 3.66 Å.", "Formation energy: −3.109 eV per atom, from fcc Ca (space group Fm-3m), bcc Ta (space group Im-3m) and O₂ molecules.", "Magnetism: no moments survive from a start with parallel spins.", "Band gap (BLYP): 3.51 eV, indirect, from A to a point near k = (0.32, 0.32, 0.21). The least direct gap is 3.58 eV, at a point near k = (0, 0, 0.25). Here k is in the reciprocal axes of the conventional cell."]}, "run_times": {"this_calculation": ["The learned potential PET-MAD, first guess at the structure, which DFT may not use (32 atoms): 18 s on 4 vCPUs (AMD EPYC).", "BLYP single point, 2 runs (32 atoms): 35 s (108 k-points) and 37 s (32 k-points, spin-polarised) on 4 vCPUs (AMD EPYC).", "BLYP relaxation (32 atoms, 32 k-points, 7 steps): 35 s on 4 vCPUs (AMD EPYC).", "BLYP single point with band energies (32 atoms, 32 k-points, bands at 41 k-points): 18 s on 16 vCPUs (AMD EPYC).", "BLYP single point with band energies, 2 runs (32 atoms, 32 k-points): 19 s (bands at 12 k-points) and 29 s (bands at 21 k-points) on 4 vCPUs (AMD EPYC).", "Together these used 16 vCPU-minutes."]}}